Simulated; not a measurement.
{"formula": "C16H10CdN4O4S2", "space_group": "P-1", "property": "electric field gradients and quadrupole couplings", "method": {"name": "r²SCAN+rVV10", "program": "dft", "known_error": "In our tests on 74 crystals, 83 quadrupole couplings of various elements lay typically 10% from the measured ones, and within 25% four times in five, though small ones can be far off."}, "notes": ["The gradients are for atoms at rest. Vzz is the tensor's principal value of largest size. A coupling is the size of eQVzz/h, for the isotope's tabulated quadrupole moment Q (Stone, IAEA, INDC(NDS)-0833, 2021). A site's number counts its element's sites in the structure's order.", "Our tests had no ²H, and no ¹⁴N in a molecule. Where water or a CH₃, NH₃ or NH₄ group turns, a measured coupling is an average, and can be far smaller.", "The remaining notes are on the crystal's structure and ground state.", "The gap in r²SCAN+rVV10 is typically 20 to 30% too narrow, by our tests."], "caution": "Some of these results are doubtful; see the notes after them.", "structure": {"cell": {"a": 8.248, "b": 9.696, "c": 10.641, "alpha": 77.69, "beta": 83.65, "gamma": 77.16}, "sites": [["Cd", "2i", 0.2339, 0.0419, 0.4913], ["C", "2i", 0.0117, 0.2753, 0.2704], ["C", "2i", 0.0599, 0.5065, 0.3056], ["C", "2i", 0.0669, 0.6425, 0.3234], ["C", "2i", 0.1531, 0.38, 0.3777], ["C", "2i", 0.1743, 0.652, 0.4126], ["C", "2i", 0.1796, 0.7924, 0.4434], ["C", "2i", 0.2635, 0.3915, 0.4636], ["C", "2i", 0.2737, 0.5269, 0.4794], ["C", "2i", 0.2771, 0.9268, 0.0651], ["C", "2i", 0.3412, 0.9676, 0.1629], ["C", "2i", 0.4034, 0.2107, 0.851], ["C", "2i", 0.3748, 0.8188, 1.0053], ["C", "2i", 0.4329, 0.0466, 0.6945], ["C", "2i", 0.4656, 0.2492, 0.9509], ["C", "2i", 0.4575, 0.6833, 0.8579], ["C", "2i", 0.5007, 0.0997, 0.7944], ["O", "2i", 0.0734, 0.9052, 0.4007], ["O", "2i", 0.2808, 0.0988, 0.6708], ["O", "2i", 0.2907, 0.7977, 0.5146], ["O", "2i", 0.4763, 0.0471, 0.3626], ["N", "2i", 0.0382, 0.828, 0.7693], ["N", "2i", 0.1229, 0.2529, 0.3575], ["N", "2i", 0.334, 0.7762, 0.9], ["N", "2i", 0.4518, 0.6263, 0.7544], ["H", "2i", -0.0114, 0.7397, 0.2742], ["H", "2i", -0.0022, 0.9315, 0.7231], ["H", "2i", 0.1407, 0.8071, 0.8237], ["H", "2i", 0.1566, 0.9823, 0.03], ["H", "2i", 0.2799, 0.2594, 0.819], ["H", "2i", 0.2722, 0.0572, 0.2049], ["H", "2i", 0.3384, 0.2958, 0.5178], ["H", "2i", 0.3568, 0.5375, 0.547], ["H", "2i", 0.3812, 0.6893, 0.6824], ["H", "2i", 0.4413, 0.4327, 0.2782], ["S", "2i", 0.0654, 0.5414, 0.7927], ["S", "2i", 0.3655, 0.3668, 0.0516]], "relaxed_in": "r²SCAN+rVV10", "starting_structure": "a measured one from the Crystallography Open Database"}, "values": {"sites": {"Cd": {"Vzz_1e21_V_per_m2": 9.22, "asymmetry": 0.22}, "C1": {"Vzz_1e21_V_per_m2": -1.83, "asymmetry": 0.89}, "C2": {"Vzz_1e21_V_per_m2": -2.3, "asymmetry": 0.44}, "C3": {"Vzz_1e21_V_per_m2": 2.9, "asymmetry": 0.29}, "C4": {"Vzz_1e21_V_per_m2": -2.44, "asymmetry": 0.59}, "C5": {"Vzz_1e21_V_per_m2": 1.71, "asymmetry": 0.62}, "C6": {"Vzz_1e21_V_per_m2": 3.8, "asymmetry": 0.43}, "C7": {"Vzz_1e21_V_per_m2": 2.33, "asymmetry": 0.35}, "C8": {"Vzz_1e21_V_per_m2": 3.11, "asymmetry": 0.1}, "C9": {"Vzz_1e21_V_per_m2": 2.15, "asymmetry": 0.37}, "C10": {"Vzz_1e21_V_per_m2": 3.12, "asymmetry": 0.06}, "C11": {"Vzz_1e21_V_per_m2": 2.64, "asymmetry": 0.16}, "C12": {"Vzz_1e21_V_per_m2": -2.37, "asymmetry": 0.7}, "C13": {"Vzz_1e21_V_per_m2": 3.76, "asymmetry": 0.41}, "C14": {"Vzz_1e21_V_per_m2": -2.37, "asymmetry": 0.49}, "C15": {"Vzz_1e21_V_per_m2": -1.92, "asymmetry": 0.83}, "C16": {"Vzz_1e21_V_per_m2": 1.76, "asymmetry": 0.56}, "O1": {"Vzz_1e21_V_per_m2": -11.4, "asymmetry": 0.82, "isotope": "17O", "quadrupole_coupling_size_MHz": 7.08, "highest_NQR_line_MHz": 1.93}, "O2": {"Vzz_1e21_V_per_m2": 9.93, "asymmetry": 1.0, "isotope": "17O", "quadrupole_coupling_size_MHz": 6.15, "highest_NQR_line_MHz": 1.63}, "O3": {"Vzz_1e21_V_per_m2": -10.4, "asymmetry": 0.82, "isotope": "17O", "quadrupole_coupling_size_MHz": 6.43, "highest_NQR_line_MHz": 1.75}, "O4": {"Vzz_1e21_V_per_m2": -13.1, "asymmetry": 0.61, "isotope": "17O", "quadrupole_coupling_size_MHz": 8.1, "highest_NQR_line_MHz": 2.28}, "N1": {"Vzz_1e21_V_per_m2": -6.43, "asymmetry": 0.62, "Vzz_axis": "at 84° to the line to its nearest atom, an H", "isotope": "14N", "quadrupole_coupling_size_MHz": 3.18, "highest_NQR_line_MHz": 2.88}, "N2": {"Vzz_1e21_V_per_m2": 5.07, "asymmetry": 0.39, "Vzz_axis": "at 31° to its shortest bond (to C)", "isotope": "14N", "quadrupole_coupling_size_MHz": 2.51, "highest_NQR_line_MHz": 2.13}, "N3": {"Vzz_1e21_V_per_m2": -5.44, "asymmetry": 0.84, "Vzz_axis": "at 57° to its shortest bond (to C)", "isotope": "14N", "quadrupole_coupling_size_MHz": 2.69, "highest_NQR_line_MHz": 2.58}, "N4": {"Vzz_1e21_V_per_m2": -8.19, "asymmetry": 0.29, "Vzz_axis": "at 77° to the line to its nearest atom, an H", "isotope": "14N", "quadrupole_coupling_size_MHz": 4.05, "highest_NQR_line_MHz": 3.33}, "H1": {"Vzz_1e21_V_per_m2": 2.8, "asymmetry": 0.07, "isotope": "2H", "quadrupole_coupling_size_MHz": 0.194, "highest_NQR_line_MHz": 0.149}, "H2": {"Vzz_1e21_V_per_m2": 3.19, "asymmetry": 0.16, "isotope": "2H", "quadrupole_coupling_size_MHz": 0.22, "highest_NQR_line_MHz": 0.174}, "H3": {"Vzz_1e21_V_per_m2": 2.51, "asymmetry": 0.21, "isotope": "2H", "quadrupole_coupling_size_MHz": 0.174, "highest_NQR_line_MHz": 0.139}, "H4": {"Vzz_1e21_V_per_m2": 2.92, "asymmetry": 0.06, "isotope": "2H", "quadrupole_coupling_size_MHz": 0.202, "highest_NQR_line_MHz": 0.155}, "H5": {"Vzz_1e21_V_per_m2": 2.95, "asymmetry": 0.05, "isotope": "2H", "quadrupole_coupling_size_MHz": 0.204, "highest_NQR_line_MHz": 0.155}, "H6": {"Vzz_1e21_V_per_m2": 2.92, "asymmetry": 0.04, "isotope": "2H", "quadrupole_coupling_size_MHz": 0.202, "highest_NQR_line_MHz": 0.154}, "H7": {"Vzz_1e21_V_per_m2": 2.85, "asymmetry": 0.1, "isotope": "2H", "quadrupole_coupling_size_MHz": 0.197, "highest_NQR_line_MHz": 0.153}, "H8": {"Vzz_1e21_V_per_m2": 2.93, "asymmetry": 0.05, "isotope": "2H", "quadrupole_coupling_size_MHz": 0.202, "highest_NQR_line_MHz": 0.154}, "H9": {"Vzz_1e21_V_per_m2": 3.22, "asymmetry": 0.18, "isotope": "2H", "quadrupole_coupling_size_MHz": 0.222, "highest_NQR_line_MHz": 0.177}, "H10": {"Vzz_1e21_V_per_m2": 3.69, "asymmetry": 0.17, "isotope": "2H", "quadrupole_coupling_size_MHz": 0.255, "highest_NQR_line_MHz": 0.202}, "S1": {"Vzz_1e21_V_per_m2": -18.5, "asymmetry": 0.99, "isotope": "33S", "quadrupole_coupling_size_MHz": 31.1, "highest_NQR_line_MHz": 17.9}, "S2": {"Vzz_1e21_V_per_m2": -17.9, "asymmetry": 0.99, "isotope": "33S", "quadrupole_coupling_size_MHz": 30.1, "highest_NQR_line_MHz": 17.3}}}, "ground_state": {"method": "r²SCAN+rVV10", "program": "dft", "energy_above_hull_meV_per_atom": 189, "magnetic_order": "none"}, "notes_on_the_results": {"notes": ["By Löwdin's projections, N1's p orbital along the axis of Vzz holds 1.62 electrons, and the two across it 1.30 each on average; N3's p orbital along the axis of Vzz holds 1.52 electrons, and the two across it 1.23 each on average; N4's p orbital along the axis of Vzz holds 1.67 electrons, and the two across it 1.27 each on average. These counts move charge from anions to cations, so they compare only between sites with like neighbours, and to about 0.03 electron. In our tests such counts followed large changes of a gradient, but not always those of about 10%.", "Where the asymmetry is near 1, Vzz's sign and axis say little.", "The remaining notes are on the crystal's structure and ground state.", "Its volume ends 6% smaller than in the measured structure from which it began. The calculation leaves out thermal and zero-point expansion."]}, "run_times": {"this_property": ["r²SCAN+rVV10 single point with electric field gradients (74 atoms, 60 k-points): 43 s on 16 vCPUs (AMD EPYC).", "r²SCAN+rVV10 single point (74 atoms, 60 k-points): 72 s on 16 vCPUs (AMD EPYC).", "Together these used 31 vCPU-minutes."]}}